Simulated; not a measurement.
{"formula": "PdTaF6", "space_group": "I4/mmm", "property": "magnetic ground state among collinear orders", "method": {"name": "r²SCAN", "program": "dft", "known_error": "On insulators without a U in our tests, it told rightly whether a magnet has a net moment or is an antiferromagnet in 124 of 135, missed measured ordered moments by 0.4 μB on average, and gave an order to 9 of 22 that really have none. Its competing phases and elements may have used any of our builds. Put on one zero, their energies agreed within 0.13 meV per atom in nine of ten, but about one magnetic run in fifty ended in another state."}, "notes": ["The moments are spins alone, and a site's is that within a sphere whose radius is about 0.4 of its atom's shortest bond.", "The values with spin–orbit coupling rest on a further run, with no atom moved and the spins started along c. All the others leave it out."], "caution": "Some of these results are doubtful; see the notes after them.", "values": {"magnetic_order": "antiferromagnetic", "kind_of_order_is_decided_in_this_method": null, "net_moment_μB_per_formula_unit": 0.0, "site_moments_μB": {"Pd": [0.8, -0.8]}, "with_spin_orbit": {"sizes_of_spin_moments_μB": {"Pd": 0.79}}, "without_it_on_the_same_k_points": {"sizes_of_spin_moments_μB": {"Pd": 0.8}}, "list_of_orders_from_another_structure_or_filling": [{"order": "an order that has the ground state's share of opposed spins among its nearest pairs (spins opposed in 2/3 of the Pd–Pd pairs at 6.08 Å)", "energy_meV_per_magnetic_atom": -100}, {"order": "spins opposed in half of the Pd–Pd pairs at 6.08 Å", "energy_meV_per_magnetic_atom": -69}, {"order": "parallel spins", "energy_meV_per_magnetic_atom": 0}, {"order": "no moments", "energy_meV_per_magnetic_atom": 371}]}, "structure": {"cell": {"a": 6.245, "c": 8.262}, "sites": [["Pd", "2a", 0, 0, 0], ["Ta", "2b", 0, 0, 0.5], ["F", "4e", 0, 0, 0.2675], ["F", "8h", 0.2848, 0.2848, 0]], "relaxed_in": "r²SCAN", "starting_structure": "a calculated one from the Alexandria database"}, "ground_state": {"method": "r²SCAN", "program": "dft", "energy_above_hull_meV_per_atom": 103}, "notes_on_the_results": {"notes": ["By their coarse meshes of k-points, the list's energies can be several meV off.", "The crystal's relaxation began in space group Fm-3m with 8 atoms in the primitive cell, and didn't keep that symmetry.", "Spins are opposed in half of the Pd–Pd pairs at 6.05 Å and in all at 6.25 Å. The spins form (111) layers 1.9 Å apart, two up and two down. In the usual cubic axes of the undistorted crystal, they are (210) layers. With its spins parallel, the net moment is 1.00 μB per formula unit, which counts the spin outside the spheres too.", "This is the lowest state found from 20 collinear starts and from another calculation's result. The list's distances and energies, per Pd, are from rougher runs with fewer k-points, on the structure to which parallel spins first relaxed. With the two compared states relaxed and with the full k-points, this state lies 2.0 meV per Pd below parallel spins. The two may differ in their structure, moments or orbitals as well as their order, so that needn't be a coupling of the spins, and the lead may be smaller. The list leaves out further states. In the list, the states at −69, 0 and +371 are metals.", "Parallel spins end 218 meV per Pd lower from a later start than from an earlier one, which may come from another structure, other moments or another filling of the orbitals.", "The list is from before parallel spins reached their lowest state, so its energies needn't measure the coupling of the ground state's spins.", "Without a U, the gap in r²SCAN of a compound with moments on an open d shell can be several times too narrow.", "The search for the ground state also went on from the structure and moments of another calculation of this crystal, which had ended lower than its usual starts, and whose times aren't counted here.", "Another kind of magnetic order may lie about as low."]}}